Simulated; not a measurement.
{"formula": "CdSnAs2", "space_group": "I-42d", "property": "the elastic constants, and the bulk, shear and Young's moduli", "method": {"name": "small strains, starting from the crystal as relaxed in vdW-DF3-opt2", "program": "VASP 6.6.1", "run_in": "vdW-DF3-opt2", "as_run": ["VASP strained the relaxed crystal, in vdW-DF3-opt2."], "in_general": "The cell is strained slightly along each independent direction, its atoms are relaxed, and the elastic constants are read from the stresses, in the ground state's own method and magnetic order. The moduli are Hill's means for a dense polycrystal at 0 K. They say how a perfect crystal gives at first, and nothing of when it yields or breaks. Our DFT code, VASP or ABINIT gives the forces and stresses, and our own scripts fit the constants to them. Outside our DFT code they also relax the atoms, and they correct VASP's stress for its cutoff."}, "notes": ["VASP strained the relaxed crystal, in vdW-DF3-opt2."], "structure": {"cell": {"a": 6.157, "c": 12.084}, "sites": [["Cd", "4a", 0, 0, 0], ["Sn", "4b", 0, 0, 0.5], ["As", "8d", 0.2516, 0.25, 0.125]], "relaxed_in": "vdW-DF3-opt2", "starting_structure": "a calculated one from the Materials Project"}, "values": {"bulk_modulus_in_GPa": 51, "shear_modulus_in_GPa": 23, "Young's_modulus_in_GPa": 59}, "notes_on_the_results": {"notes": ["Elastic constants in GPa (atoms relaxed under strains of about 1%, x along a and y in the plane of a and b): C₁₁ = 70.2, C₁₂ = 41.1, C₁₃ = 41.2, C₃₃ = 68.6, C₄₄ = 31.1, C₆₆ = 30.6.", "A polycrystal, by Hill's mean: bulk modulus 50.7 GPa, shear modulus 22.7 GPa, Young's modulus 59.2 GPa, Poisson's ratio 0.31."]}, "run_times": {"this_calculation": ["The learned potential PET-OMat, finite-difference Hessian to precondition DFT's relaxation, 4 runs (8 atoms): 7 s each on 4 vCPUs (AMD EPYC), summing to 28 s.", "VASP, vdW-DF3-opt2 relaxation in a fixed cell for the elastic constants, 4 runs (8 atoms, 11×11×11 k-mesh): from 12 min (2 steps) to 36 min (3 steps) on 16 vCPUs, summing to 99 min.", "Together these used 26 vCPU-hours."]}}